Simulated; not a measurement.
{"series": "Core levels after adsorption of MeOH on amorphous SiO₂", "what_changes": "how the surface is ended", "about": "These values are gathered from the members' own records, and the series may have further members that aren't given here. A pair of members is compared in the methods that have both. The methods disagree on it if two put it in opposite orders, each by more than any stated margin, and it's otherwise too close to tell if one is within that margin. Signs are counted likewise. A percentage is null where the mean size is within the margin. Agreement between methods doesn't show that they're right.", "quantities": [{"quantity": "O 1s binding energy from the clean face's vacuum level, in eV", "methods_and_checks": ["Plane-wave PAW DFT in VASP 6.6.1, as the difference of total energies with and without a core hole, corrected on a surface for the hole's periodic images. Each functional takes the same structure, which r²SCAN+rVV10 in our DFT code relaxed, mostly from a learned potential's proposal. Each element's binding energies are tied to one measured line, so the functionals' agreement on their size shows little, and it's their changes between members that test them. The runs have a frozen core, and on our test molecules r²SCAN's 2p shifts of Al, Si, P and S were on average 6 to 7% larger than all-electron PySCF's, by up to 0.6 eV, and some metals' were off by as large a share or more. A small shift whose initial- and final-state parts nearly cancel can be off by a larger one. A member with unlike atoms of an element gives the sort that its note names. Unless the quantity names an element, that atom can be of another element from one member to the next, as the one that binds comes first. Outside metals each face has its own zero, its vacuum level, so a change of binding energy between faces includes that of their potentials, and spectra wouldn't show it as it stands. Members can differ in their site and coverage, and their own records have the known errors."], "members": [{"member": "amorphous SiO₂ with 4.1 OH per nm²", "note": "1s of O in MeOH (which has no bond to the surface), bonded to H and C; its sort is unchecked against measurements", "r²SCAN": 538.78, "HSE06": 538.76, "PBEsol": 538.79}, {"member": "dried amorphous SiO₂, with strained, exposed Si and 1.4 free OH per nm²", "note": "1s of O in MeOH, bonded to H and C, and to Si of the surface; its sort is unchecked against measurements", "r²SCAN": 541.53, "HSE06": 541.54, "PBEsol": 541.5}], "agreement": {"margin": 0.1, "all methods": {"on_each_member's_sign": {"agree": 2, "disagree": 0}, "on_each_pair's_order": {"agree": 1, "disagree": 0}}, "HSE06 against r²SCAN": {"on_each_member's_sign": {"agree": 2, "disagree": 0}, "on_each_pair's_order": {"agree": 1, "disagree": 0}, "mean_difference": -0.005, "mean_absolute_difference_as_percent_of_the_mean_size": 0.0, "mean_absolute_difference_in_changes_between_members_as_percent_of_their_mean_size": 1.1}, "PBEsol against r²SCAN": {"on_each_member's_sign": {"agree": 2, "disagree": 0}, "on_each_pair's_order": {"agree": 1, "disagree": 0}, "mean_difference": -0.01, "mean_absolute_difference_as_percent_of_the_mean_size": 0.0, "mean_absolute_difference_in_changes_between_members_as_percent_of_their_mean_size": 1.5}}}, {"quantity": "shift from free MeOH's O bonded to H and C, in eV", "methods_and_checks": ["Plane-wave PAW DFT in VASP 6.6.1, as the difference of total energies with and without a core hole, corrected on a surface for the hole's periodic images. Each functional takes the same structure, which r²SCAN+rVV10 in our DFT code relaxed, mostly from a learned potential's proposal. Each element's binding energies are tied to one measured line, so the functionals' agreement on their size shows little, and it's their changes between members that test them. The runs have a frozen core, and on our test molecules r²SCAN's 2p shifts of Al, Si, P and S were on average 6 to 7% larger than all-electron PySCF's, by up to 0.6 eV, and some metals' were off by as large a share or more. A small shift whose initial- and final-state parts nearly cancel can be off by a larger one. A member with unlike atoms of an element gives the sort that its note names. Unless the quantity names an element, that atom can be of another element from one member to the next, as the one that binds comes first. Outside metals each face has its own zero, its vacuum level, so a change of binding energy between faces includes that of their potentials, and spectra wouldn't show it as it stands. Members can differ in their site and coverage, and their own records have the known errors."], "members": [{"member": "amorphous SiO₂ with 4.1 OH per nm²", "note": "1s of O in MeOH (which has no bond to the surface), bonded to H and C; counted from free MeOH's O bonded to H and C; its sort is unchecked against measurements", "r²SCAN": -0.33, "HSE06": -0.34, "PBEsol": -0.39}, {"member": "dried amorphous SiO₂, with strained, exposed Si and 1.4 free OH per nm²", "note": "1s of O in MeOH, bonded to H and C, and to Si of the surface; counted from free MeOH's O bonded to H and C; its sort is unchecked against measurements", "r²SCAN": 2.43, "HSE06": 2.44, "PBEsol": 2.32}], "agreement": {"margin": 0.1, "all methods": {"on_each_member's_sign": {"agree": 2, "disagree": 0}, "on_each_pair's_order": {"agree": 1, "disagree": 0}}, "HSE06 against r²SCAN": {"on_each_member's_sign": {"agree": 2, "disagree": 0}, "on_each_pair's_order": {"agree": 1, "disagree": 0}, "mean_difference": 0.0, "mean_absolute_difference_as_percent_of_the_mean_size": 0.7, "mean_absolute_difference_in_changes_between_members_as_percent_of_their_mean_size": 0.7}, "PBEsol against r²SCAN": {"on_each_member's_sign": {"agree": 2, "disagree": 0}, "on_each_pair's_order": {"agree": 1, "disagree": 0}, "mean_difference": -0.085, "mean_absolute_difference_as_percent_of_the_mean_size": 6.2, "mean_absolute_difference_in_changes_between_members_as_percent_of_their_mean_size": 1.8}}}, {"quantity": "C 1s binding energy from the clean face's vacuum level, in eV", "methods_and_checks": ["Plane-wave PAW DFT in VASP 6.6.1, as the difference of total energies with and without a core hole, corrected on a surface for the hole's periodic images. Each functional takes the same structure, which r²SCAN+rVV10 in our DFT code relaxed, mostly from a learned potential's proposal. Each element's binding energies are tied to one measured line, so the functionals' agreement on their size shows little, and it's their changes between members that test them. The runs have a frozen core, and on our test molecules r²SCAN's 2p shifts of Al, Si, P and S were on average 6 to 7% larger than all-electron PySCF's, by up to 0.6 eV, and some metals' were off by as large a share or more. A small shift whose initial- and final-state parts nearly cancel can be off by a larger one. A member with unlike atoms of an element gives the sort that its note names. Unless the quantity names an element, that atom can be of another element from one member to the next, as the one that binds comes first. Outside metals each face has its own zero, its vacuum level, so a change of binding energy between faces includes that of their potentials, and spectra wouldn't show it as it stands. Members can differ in their site and coverage, and their own records have the known errors."], "members": [{"member": "amorphous SiO₂ with 4.1 OH per nm²", "note": "1s of C in MeOH (which has no bond to the surface), bonded to 3 H and O; its sort is unchecked against measurements", "r²SCAN": 292.2, "HSE06": 292.22, "PBEsol": 292.1}, {"member": "dried amorphous SiO₂, with strained, exposed Si and 1.4 free OH per nm²", "note": "1s of C in MeOH, bonded to 3 H and O; its sort is unchecked against measurements", "r²SCAN": 293.76, "HSE06": 293.83, "PBEsol": 293.61}], "agreement": {"margin": 0.1, "all methods": {"on_each_member's_sign": {"agree": 2, "disagree": 0}, "on_each_pair's_order": {"agree": 1, "disagree": 0}}, "HSE06 against r²SCAN": {"on_each_member's_sign": {"agree": 2, "disagree": 0}, "on_each_pair's_order": {"agree": 1, "disagree": 0}, "mean_difference": 0.045, "mean_absolute_difference_as_percent_of_the_mean_size": 0.0, "mean_absolute_difference_in_changes_between_members_as_percent_of_their_mean_size": 3.2}, "PBEsol against r²SCAN": {"on_each_member's_sign": {"agree": 2, "disagree": 0}, "on_each_pair's_order": {"agree": 1, "disagree": 0}, "mean_difference": -0.125, "mean_absolute_difference_as_percent_of_the_mean_size": 0.0, "mean_absolute_difference_in_changes_between_members_as_percent_of_their_mean_size": 3.2}}}, {"quantity": "shift from free MeOH's C bonded to 3 H and O, in eV", "methods_and_checks": ["Plane-wave PAW DFT in VASP 6.6.1, as the difference of total energies with and without a core hole, corrected on a surface for the hole's periodic images. Each functional takes the same structure, which r²SCAN+rVV10 in our DFT code relaxed, mostly from a learned potential's proposal. Each element's binding energies are tied to one measured line, so the functionals' agreement on their size shows little, and it's their changes between members that test them. The runs have a frozen core, and on our test molecules r²SCAN's 2p shifts of Al, Si, P and S were on average 6 to 7% larger than all-electron PySCF's, by up to 0.6 eV, and some metals' were off by as large a share or more. A small shift whose initial- and final-state parts nearly cancel can be off by a larger one. A member with unlike atoms of an element gives the sort that its note names. Unless the quantity names an element, that atom can be of another element from one member to the next, as the one that binds comes first. Outside metals each face has its own zero, its vacuum level, so a change of binding energy between faces includes that of their potentials, and spectra wouldn't show it as it stands. Members can differ in their site and coverage, and their own records have the known errors."], "members": [{"member": "amorphous SiO₂ with 4.1 OH per nm²", "note": "1s of C in MeOH (which has no bond to the surface), bonded to 3 H and O; counted from free MeOH's C bonded to 3 H and O; its sort is unchecked against measurements", "r²SCAN": -0.31, "HSE06": -0.31, "PBEsol": -0.38}, {"member": "dried amorphous SiO₂, with strained, exposed Si and 1.4 free OH per nm²", "note": "1s of C in MeOH, bonded to 3 H and O; counted from free MeOH's C bonded to 3 H and O; its sort is unchecked against measurements", "r²SCAN": 1.25, "HSE06": 1.31, "PBEsol": 1.13}], "agreement": {"margin": 0.1, "all methods": {"on_each_member's_sign": {"agree": 2, "disagree": 0}, "on_each_pair's_order": {"agree": 1, "disagree": 0}}, "HSE06 against r²SCAN": {"on_each_member's_sign": {"agree": 2, "disagree": 0}, "on_each_pair's_order": {"agree": 1, "disagree": 0}, "mean_difference": 0.03, "mean_absolute_difference_as_percent_of_the_mean_size": 3.8, "mean_absolute_difference_in_changes_between_members_as_percent_of_their_mean_size": 3.8}, "PBEsol against r²SCAN": {"on_each_member's_sign": {"agree": 2, "disagree": 0}, "on_each_pair's_order": {"agree": 1, "disagree": 0}, "mean_difference": -0.095, "mean_absolute_difference_as_percent_of_the_mean_size": 12.2, "mean_absolute_difference_in_changes_between_members_as_percent_of_their_mean_size": 3.2}}}]}